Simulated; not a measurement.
{"formula": "EuFeOsP2", "space_group": "I-4m2", "property": "relaxed structure and formation energy", "method": {"name": "r²SCAN", "program": "dft", "known_error": "On magnetic metals in our tests, it missed measured formation enthalpies by 0.08 eV per atom and volumes by 2% on average. Its competing phases and elements may have used any of our builds. Put on one zero, their energies agreed within 0.13 meV per atom in nine of ten, but about one magnetic run in fifty ended in another state."}, "notes": ["A learned potential took the relaxation's first steps, and DFT finished it. No distortion of lower symmetry was looked for, except any that an order of spins or orbitals brings, so the crystal may be unstable against one.", "The values with spin–orbit coupling rest on a further run, with no atom moved and the spins started along c. All the others leave it out.", "The hull is built from a list of measured and predicted phases of these elements, in the same method. Most of those were relaxed by a learned potential and then loosely by DFT, which in a few left the potential's cell as it was.", "In our tests the cohesive energies of 22 transition metals missed by 0.4 eV per atom on average, and a compound carries its elements' errors in proportion.", "The states at the Fermi level are averaged over about 0.1 eV.", "Our list of phases has no other structure of this formula, so none was compared.", "r²SCAN can give a metal moments that are too large, or that the real one lacks, and can choose the wrong order."], "caution": "Some of these results are doubtful; see the notes after them.", "structure": {"cell": {"a": 3.844, "c": 11.669}, "sites": [["Eu", "2a", 0, 0, 0], ["Fe", "2c", 0, 0.5, 0.25], ["Os", "2d", 0, 0.5, 0.75], ["P", "4e", 0, 0, 0.3586]], "relaxed_in": "r²SCAN", "before_relaxation": {"source": "a calculated one from the Open Quantum Materials Database", "space_group": "I-4m2", "cell": {"a": 3.977, "c": 10.081}, "sites": [["Eu", "2a", 0, 0, 0], ["Fe", "2c", 0, 0.5, 0.25], ["Os", "2d", 0, 0.5, 0.75], ["P", "4e", 0, 0, 0.362]]}}, "values": {"formation_energy_eV_per_atom": -0.776, "energy_above_hull_meV_per_atom": 30, "cohesive_energy_eV_per_atom": 5.12, "band_gap_eV": 0.0, "states_at_fermi_level_per_eV_per_atom": 0.5, "unenhanced_sommerfeld_coefficient_mJ_per_K2_per_mol_of_atoms": 1.18, "density_g_per_cm3": 8.86, "volume_Å3_per_atom": 17.24, "magnetic_order": "antiferromagnetic", "kind_of_order_is_decided_in_this_method": true, "net_moment_μB_per_formula_unit": 0.0, "formation_energy_with_spin_orbit_eV_per_atom": -0.77, "band_gap_with_spin_orbit_eV": 0.0, "states_at_fermi_level_with_spin_orbit_per_eV_per_atom": 0.54, "dimensions_of_bonding": 3, "is_polar": false, "nearest_neighbours_Å": {"Fe–P": 2.3, "Os–P": 2.3, "Eu–P": 3.18}, "neighbours": {"Eu": "8 P at 3.18 Å, 4 Fe at 3.49 Å, 4 Os at 3.49 Å and 4 Eu at 3.84 Å [EuP₈ cube]", "Fe": "4 P at 2.30 Å, 4 Os at 2.72 Å and 4 Eu at 3.49 Å [FeP₄ tetrahedron]", "Os": "4 P at 2.30 Å, 4 Fe at 2.72 Å and 4 Eu at 3.49 Å [OsP₄ tetrahedron]", "P": "2 Fe at 2.30 Å, 2 Os at 2.30 Å and 4 Eu at 3.18 Å"}, "shortest_distances_of_other_pairs_Å": {"Fe–Fe": 3.84, "Os–Os": 3.84}, "lowest_mixture_of_other_formulas": [{"formula": "EuFe2P2", "space_group": "I4/mmm", "share_of_atoms": 0.5, "formation_energy_eV_per_atom": -0.823, "structure_is_from": "the Materials Project"}, {"formula": "EuOs2P2", "space_group": "I4/mmm", "share_of_atoms": 0.5, "formation_energy_eV_per_atom": -0.789, "structure_is_from": "the Materials Project"}], "energy_above_that_mixture_meV_per_atom": 30}, "notes_on_the_results": {"notes": ["The crystal's relaxation moved far from the starting structure.", "Through its 8 P, Eu shares faces with 4 Eu, edges with 4 Eu, 4 Fe and 4 Os, and corners with 8 Fe and 8 Os. Through its 4 P, Fe shares edges with 4 Eu and 4 Os, and corners with 8 Eu and 4 Fe (Fe–P–Fe 113°). Through its 4 P, Os shares edges with 4 Eu and 4 Fe, and corners with 8 Eu and 4 Os (Os–P–Os 113°).", "The formation energy is relative to distorted bcc Eu (antiferromagnetic in r²SCAN), ferromagnetic bcc Fe, hcp Os and black P (measured enthalpies usually start from red P or else from white P, which lies higher).", "r²SCAN can make the volume of a compound of divalent Eu 5% too small. r²SCAN puts the magnetic metals Cr, Fe and Co too low in energy beside many of their compounds, so one that has been made can seem unstable, most of all where that element is among its competing phases. In our tests, the formation energies of CoSb, Co₂P, Zr₂Co, HfCo₂, FeGe, FeSi and Cr₃Si lay about 0.1 to 0.2 eV per atom above measured ones, but those of Pt's alloys with Cr or Fe (CrPt₃, FePt, FePt₃ and Fe₃Pt) lay about as far below.", "In its magnetic order, a distortion shifts atoms by up to 0.04 Å, which is averaged out in the structure that is given.", "It has no gap, as the valence and conduction bands overlap, by at least 0.42 eV. r²SCAN puts europium's filled 4f states too high, which often closes a gap."]}, "run_times": {"relaxation_and_ground_state": ["The learned potential PET-OMat, first guess at the structure, which DFT may not use (5 atoms): 12 s on 4 vCPUs (Intel Xeon).", "r²SCAN single point (5 atoms, 128 k-points, spin-polarised): 56 s on 4 vCPUs (Intel Xeon).", "r²SCAN relaxation (5 atoms, 512 k-points, spin-polarised, 5 steps): 41 s on 4 vCPUs (Intel Xeon).", "r²SCAN relaxation, 4 runs (spin-polarised): from 18 s (10 atoms, 200 k-points, 9 steps) to 2.2 min (20 atoms, 128 k-points, 8 steps) on 16 vCPUs, summing to 3.4 min.", "r²SCAN single point, 18 runs (spin-polarised): from 21 s (5 atoms, 512 k-points, light settings) to 1.9 min (10 atoms, 256 k-points, light settings) on 4 vCPUs (Intel Xeon), summing to 13 min.", "r²SCAN single point, 16 runs (spin-polarised): from 11 s to 36 s (both of those: 10 atoms, 288 k-points, light settings) on 16 vCPUs, summing to 7.2 min.", "r²SCAN relaxation (5 atoms, 400 k-points, spin-polarised, 13 steps): 11 min on 4 vCPUs (Intel Xeon).", "r²SCAN single point with band energies (20 atoms, 300 k-points, bands at 142 k-points, spin-polarised): 2.7 min on 16 vCPUs (Intel Xeon).", "r²SCAN single point with density of states (20 atoms, 64 k-points, 512-point k-mesh for the density of states, spin-polarised): 68 s on 16 vCPUs (Intel Xeon).", "r²SCAN+SOC single point with density of states (20 atoms, 64 k-points, 512-point k-mesh for the density of states): 83 s on 16 vCPUs (AMD EPYC).", "Together these used 5.9 vCPU-hours."]}}